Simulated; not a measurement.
{"formula": "Sc4Rh2ZnGa", "space_group": "R-3m", "property": "electric field gradients and quadrupole couplings", "method": {"name": "r²SCAN", "program": "dft", "known_error": "In our tests on 74 crystals, 83 quadrupole couplings of various elements lay typically 10% from the measured ones, and within 25% four times in five, though small ones can be far off."}, "notes": ["The gradients are for atoms at rest. Vzz is the tensor's principal value of largest size. A coupling is the size of eQVzz/h, for the isotope's tabulated quadrupole moment Q (Stone, IAEA, INDC(NDS)-0833, 2021). A site's number counts its element's sites in the structure's order."], "caution": "Some of these results are doubtful; see the notes after them.", "structure": {"cell": {"a": 4.629, "c": 22.7}, "sites": [["Sc", "6c", 0, 0, 0.1241], ["Sc", "6c", 0, 0, 0.3742], ["Rh", "6c", 0, 0, 0.2496], ["Zn", "3a", 0, 0, 0], ["Ga", "3b", 0, 0, 0.5]], "relaxed_in": "r²SCAN", "starting_structure": "a calculated one from the Alexandria database"}, "values": {"sites": {"Sc1": {"Vzz_1e21_V_per_m2": 0.2, "asymmetry": 0.0, "isotope": "45Sc", "quadrupole_coupling_size_MHz": 1.06, "highest_NQR_line_MHz": 0.226}, "Sc2": {"Vzz_1e21_V_per_m2": -0.26, "asymmetry": 0.0, "isotope": "45Sc", "quadrupole_coupling_size_MHz": 1.4, "highest_NQR_line_MHz": 0.3}, "Rh": {"Vzz_1e21_V_per_m2": -0.18, "asymmetry": 0.0}, "Zn": {"Vzz_1e21_V_per_m2": -0.11, "asymmetry": 0.0, "isotope": "67Zn", "quadrupole_coupling_size_MHz": 0.325, "highest_NQR_line_MHz": 0.097}, "Ga": {"Vzz_1e21_V_per_m2": 0.0}}}, "ground_state": {"method": "r²SCAN", "program": "dft", "energy_above_hull_meV_per_atom": 53, "magnetic_order": "none"}, "notes_on_the_results": {"notes": ["At Ga, Vzz is under 0.005 in size, and is counted as zero.", "At Sc1, Sc2, Rh and Zn, a coarser mesh of k-points may change the gradient by up to a quarter, or by 0.04 × 10²¹ V/m² where it is small."]}, "run_times": {"this_property": ["r²SCAN single point with electric field gradients (8 atoms, 2,916 k-points): 13 s on 16 vCPUs (AMD EPYC).", "r²SCAN single point with electric field gradients (8 atoms, 1,372 k-points): 28 s on 4 vCPUs (AMD EPYC).", "Together these used 5.3 vCPU-minutes."]}}